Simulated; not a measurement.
{"formula": "K7O2I2Br", "space_group": "I4/mmm", "property": "relaxed structure and formation energy", "method": {"name": "r²SCAN+rVV10", "program": "dft"}, "notes": ["A learned potential took the relaxation's first steps, and DFT finished it. No distortion of lower symmetry was looked for, except any that an order of spins or orbitals brings, so the crystal may be unstable against one.", "The values with spin–orbit coupling rest on a further run, with no atom moved. All the others leave it out.", "The hull is built from a list of measured and predicted phases of these elements, in the same method. Most of those were relaxed by a learned potential and then loosely by DFT, which in a few left the potential's cell as it was.", "A label such as K1 counts that element's sites, in the structure's order.", "The formation energy is relative to bcc K, O₂ molecules, solid I₂ and solid Br₂.", "Our list of phases has no other structure of this formula, so none was compared.", "The gap in r²SCAN+rVV10 is typically 20 to 30% too narrow, by our tests."], "structure": {"cell": {"a": 5.188, "c": 27.531}, "sites": [["K", "2a", 0, 0, 0], ["K", "4e", 0, 0, 0.1866], ["K", "8g", 0, 0.5, 0.0914], ["O", "4e", 0, 0, 0.0941], ["I", "4e", 0, 0, 0.3157], ["Br", "2b", 0, 0, 0.5]], "relaxed_in": "r²SCAN+rVV10", "before_relaxation": {"source": "a calculated one from the Alexandria database", "space_group": "I4/mmm", "cell": {"a": 5.316, "c": 28.292}, "sites": [["K", "2a", 0, 0, 0], ["K", "4e", 0, 0, 0.1857], ["K", "8g", 0, 0.5, 0.0921], ["O", "4e", 0, 0, 0.094], ["I", "4e", 0, 0, 0.3151], ["Br", "2b", 0, 0, 0.5]]}}, "values": {"formation_energy_eV_per_atom": -1.526, "energy_above_hull_meV_per_atom": 5, "cohesive_energy_eV_per_atom": 2.9, "band_gap_eV": 1.56, "gap_is_direct": true, "least_direct_gap_eV": 1.56, "density_g_per_cm3": 2.87, "volume_Å3_per_atom": 30.88, "magnetic_order": "none", "formation_energy_with_spin_orbit_eV_per_atom": -1.521, "band_gap_with_spin_orbit_eV": 1.56, "least_direct_gap_with_spin_orbit_eV": 1.56, "dimensions_of_bonding": 3, "is_polar": false, "nearest_neighbours_Å": {"K–O": 2.55, "K–I": 3.55, "K–Br": 3.61}, "neighbours": {"K1": "2 O at 2.59 Å (180° apart), 8 K at 3.61 Å and 4 Br at 3.67 Å [KO₂Br₄ octahedron]", "K2": "1 O at 2.55 Å and 5 I (1 at 3.55 and 4 at 3.67 Å) [KOI₅ octahedron]", "K3": "2 O at 2.60 Å (177° apart), 8 K (2 at 3.61, 4 at 3.67 and 2 at 3.69 Å), 2 Br at 3.61 Å and 2 I at 3.64 Å [KO₂Br₂I₂ octahedron]", "O": "6 K (1 at 2.55, 1 at 2.59 and 4 at 2.60 Å)", "I": "9 K (1 at 3.55, 4 at 3.64 and 4 at 3.67 Å)", "Br": "12 K (8 at 3.61 and 4 at 3.67 Å)"}, "lowest_mixture_of_other_formulas": [{"formula": "K3OI", "space_group": "Pm-3m", "share_of_atoms": 0.417, "formation_energy_eV_per_atom": -1.441, "structure_is_from": "the Materials Project"}, {"formula": "K10O3I4", "space_group": "I4/mmm", "share_of_atoms": 0.354, "formation_energy_eV_per_atom": -1.476, "structure_is_from": "Alexandria"}, {"formula": "K6OBr4", "space_group": "R-3c", "share_of_atoms": 0.229, "formation_energy_eV_per_atom": -1.779, "structure_is_by_analogy": true}], "energy_above_that_mixture_meV_per_atom": 5}, "notes_on_the_results": {"notes": ["No moments survive from a start with parallel spins.", "The band gap is direct, at Γ."], "on_the_method": {"known_error": "On compounds with a large volume per atom in our tests, it missed measured formation enthalpies by 0.06 eV per atom and volumes by 1.7% on average. Its competing phases and elements may have used any of our builds. Put on one zero, their energies agreed within 0.13 meV per atom in nine of ten, but about one magnetic run in fifty ended in another state."}}, "run_times": {"relaxation_and_ground_state": ["The learned potential PET-MAD, first guess at the structure, which DFT may not use (12 atoms): 12 s on 4 vCPUs (Intel Xeon).", "r²SCAN+rVV10 single point, 3 runs (12 atoms): from 5 s (25 k-points) to 23 s (100 k-points) on 4 vCPUs (Intel Xeon), summing to 44 s.", "r²SCAN+rVV10 relaxation (12 atoms, 25 k-points, 5 steps): 27 s on 4 vCPUs (Intel Xeon).", "r²SCAN+rVV10 single point with band energies, 2 runs (12 atoms, 25 k-points): 5 s (bands at 3 k-points) and 10 s (bands at 29 k-points) on 4 vCPUs (Intel Xeon).", "r²SCAN+rVV10+SOC single point with band energies (12 atoms, 25 k-points, bands at 8 k-points): 7 s on 16 vCPUs (AMD EPYC).", "Together these used 8.4 vCPU-minutes."]}}